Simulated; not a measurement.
{"formula": "La3Ni2Ag2Si4", "space_group": "Immm", "property": "orbital make-up of the electronic states", "method": {"name": "r²SCAN, with Löwdin's projections of the states", "program": "our DFT code", "known_error": "In our tests on 61 crystals, our DFT code and VASP agreed within 0.05 eV on a centre and 1 point on a share nine times in ten, but another choice of orbitals often changes a share by 10 to 60% of itself, and typically moves a centre by 0.1 eV, or by 0.3 for an early metal's d and 0.7 for a metal's p."}, "notes": ["Our DFT code projects the states on free atoms' orbitals, made orthogonal by Löwdin's method, and our own script averages over energy, so counts and shares are approximate.", "A shell's centre is the mean energy of the middle 80% of its filled states, over all its element's atoms, and its marks are the means around their 10% and 90% points. Its count includes its share of the bonds, so a formally empty shell has one too.", "Energies are from the Fermi level, and states are counted down to −12 eV, or −17 for La 5d and Si 3p. A shell may have gaps between its marks, so its centre is a mean and needn't be a level. Weight in a distant band can pull a mark far out, and the centre too.", "Densities of states are of both spins, and are converged to about 5%, except beside narrow peaks and in dips. Those at the Fermi level are averaged over about 0.1 eV, so beside a steep edge they take in its tail.", "The rest of the states lies in shells that aren't named, such as most elements' outer s, or in no orbital, as between the atoms. Most metals' empty p shells aren't projected on, so their neighbours' counts and shares take in part of that weight.", "The d shell of La is wide enough to take in part of the neighbours' states, so its weight in the filled states and at the Fermi level can be too high.", "The f shell of La is empty in the free atom, so its count is mixed in from other states, and its weight in the filled states and at the Fermi level depends much on the projection."], "values": {"filled_shells": {"La 5d": {"electrons_per_atom": 2.2, "centre_eV": -2.41, "lower_mark_eV": -7.2, "upper_mark_eV": -0.2}, "La 4f": {"electrons_per_atom": 0.2, "centre_eV": -1.92, "lower_mark_eV": -5.5, "upper_mark_eV": -0.2}, "Ni 3d": {"electrons_per_atom": 8.9, "centre_eV": -2.08, "lower_mark_eV": -3.3, "upper_mark_eV": -0.8}, "Ag 4d": {"electrons_per_atom": 9.7, "centre_eV": -5.61, "lower_mark_eV": -6.3, "upper_mark_eV": -4.7}, "Si 3p": {"electrons_per_atom": 3.1, "centre_eV": -2.77, "lower_mark_eV": -5.9, "upper_mark_eV": -0.6}}, "states_at_the_fermi_level_per_eV_per_atom": 0.66, "mean_states_per_eV_per_atom_in_ranges_from_the_fermi_level": {"−1.5 to 0 eV": 0.67, "−0.3 to 0 eV": 0.71, "0 to 0.3 eV": 0.56, "0 to 1.5 eV": 0.42}, "shares_at_the_fermi_level_percent": {"La 5d": 43, "Si 3p": 22, "Ni 3d": 20, "La 4f": 3, "Ag 4d": 2, "the rest": 10}, "states_at_the_fermi_level_per_eV_per_atom_of_its_element": {"La 5d": 1.05, "La 4f": 0.079, "Ni 3d": 0.72, "Ag 4d": 0.075, "Si 3p": 0.41}}, "structure": {"cell": {"a": 4.203, "b": 4.281, "c": 24.644}, "sites": [["La", "2a", 0, 0, 0], ["La", "4j", 0.5, 0, 0.3434], ["Ni", "4i", 0, 0, 0.2493], ["Ag", "4j", 0.5, 0, 0.1017], ["Si", "4i", 0, 0, 0.4516], ["Si", "4j", 0.5, 0, 0.207]], "relaxed_in": "r²SCAN", "starting_structure": "a calculated one from the Open Quantum Materials Database"}, "ground_state": {"method": "r²SCAN", "program": "our DFT code", "energy_above_hull_meV_per_atom": 41, "magnetic_order": "none"}, "notes_on_the_results": {"notes": ["Within 1.5 eV of the Fermi level the density of states, per eV and atom and averaged over about 0.1 eV, is highest (1.06) at the lower end of that range. Within 1.5 eV of the Fermi level it is lowest (0.24) at +1.45 eV."]}, "run_times": {"this_property": ["Our DFT code, r²SCAN single point with density of states (11 atoms, 9×9×9 k-mesh, 16×16×16 k-mesh for the density of states): 73 s on 16 vCPUs (AMD EPYC)."]}}